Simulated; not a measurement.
{"formula": "La7Pt5", "space_group": "C2/m", "property": "Bader charges", "method": {"name": "r²SCAN, with Bader's analysis of the density", "program": "our DFT code", "known_error": "In our tests on over 100 crystals, our DFT code's and VASP's mean charges of an element differed by 0.01 e in the median, and by about 0.3 e at most, in perchlorates, where our DFT code's match a calculation with all the electrons."}, "notes": ["Sites are numbered by element in the order of the structure's list, and are given only where an element's atoms differ by 0.05 e or more.", "A Bader charge is not an oxidation state: in a salt it's usually smaller, and in an alloy it also counts how the atoms share the space.", "Our own script averages the atoms' charges, and gives any maximum of the density on a bond between two like atoms of a non-metal or metalloid to those atoms.", "Electrons between the atoms, as in an electride, count as an atom's unless the density has a maximum there.", "The values leave out spin–orbit coupling."], "structure": {"cell": {"a": 13.989, "b": 4.129, "c": 12.743, "beta": 104.24}, "sites": [["La", "2a", 0, 0, 0], ["La", "4i", 0.1554, 0, 0.5519], ["La", "4i", 0.24, 0, 0.8591], ["La", "4i", 0.4568, 0, 0.7155], ["Pt", "2d", 0, 0.5, 0.5], ["Pt", "4i", 0.1974, 0, 0.3188], ["Pt", "4i", 0.384, 0, 0.0758]], "relaxed_in": "r²SCAN", "starting_structure": "a calculated one from the Alexandria database"}, "values": {"mean_charges_e": {"La": 1.38, "Pt": -1.93}, "charges_of_unlike_sites_e": {"Pt1": -1.83, "Pt2": -2.02, "Pt3": -1.9}, "mean_basin_volumes_Å3": {"La": 25.4, "Pt": 35.7}}, "ground_state": {"method": "r²SCAN", "program": "our DFT code", "energy_above_hull_meV_per_atom": 20, "magnetic_order": "none"}, "run_times": {"this_property": ["Our DFT code, r²SCAN single point with Bader charges (12 atoms, 240 k-points): 20 s on 16 vCPUs (AMD EPYC)."]}}